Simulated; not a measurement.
{"series": "Pt on Bi's site in different crystals", "what_changes": "the host, in order of its band gap", "about": "These values are gathered from the members' own records, and the series may have further members that aren't given here. A pair of members is compared in the methods that have both. The methods disagree on it if two put it in opposite orders, each by more than any stated margin, and it's otherwise too close to tell if one is within that margin. Signs are counted likewise. A percentage is null where the mean size is within the margin. Agreement between methods doesn't show that they're right.", "quantities": [{"quantity": "the donor level, at which it stops being positive, in eV below the conduction-band bottom", "methods_and_checks": ["Each member is one guest atom in a supercell at one k-point, corrected for the cell's size, and usually by a larger cell in r²SCAN, which in narrow gaps has four. With VASP its structures were searched for in PBEsol and relaxed in r²SCAN, with rVV10 where that is named. The hybrids HSE06 and DD-RSH-CAM, in our DFT code, start mainly from those and from each other's, and r²SCAN's levels are set against HSE06's band edges, so the three aren't independent. Spin–orbit coupling is left out. Where an element has several sites, members may be on different ones. A value that isn't settled is left out, and the members' own records have further doubts. On 104 measured levels r²SCAN was 14% of the gap off on average, which passed our mark. It missed on 3d metals on a site and in Ge. On 105 measured levels HSE06 was 13% of the gap off on average, which passed our mark. It missed on 3d metals on a site, on interstitials and in Ge. On 98 measured levels DD-RSH-CAM was 16% of the gap off on average, which passed our mark. It missed on 3d metals on a site, on interstitials, in Ge, on single acceptors, on interstitial hydrogen and on 3d metals. The tests of the method as it's run here weren't blind: the calculation, and our rules for which values count, were refined after results on those cases had been seen, though nothing was fitted to them. In earlier blind tests against measurement, all three passed our mark on hydrogen and missed it on single donors, and r²SCAN passed it on 3d metals and missed it on single acceptors. A level in the gap is never negative, so the tally of signs says nothing here."], "members": [{"member": "BiSbTe3 (P2/m)", "note": "It is (+1/−1) in HSE06.", "r²SCAN+rVV10": 0.24, "HSE06": 0.27, "DD-RSH-CAM": 0.26}, {"member": "Bi2Se3 (R-3m)", "note": "It is (+1/−1) in each method.", "r²SCAN+rVV10": 0.08, "HSE06": 0.12, "DD-RSH-CAM": 0.18}, {"member": "Bi2Te3 (R-3m)", "note": "It is (+1/−1) in HSE06 and DD-RSH-CAM.", "r²SCAN+rVV10": 0.22, "HSE06": 0.23, "DD-RSH-CAM": 0.25}], "agreement": {"margin": 0.05, "all methods": {"on_each_member's_sign": {"agree": 3, "disagree": 0}, "on_each_pair's_order": {"agree": 2, "disagree": 0, "too_close_to_tell": 1}}, "HSE06 against r²SCAN+rVV10": {"on_each_member's_sign": {"agree": 3, "disagree": 0}, "on_each_pair's_order": {"agree": 2, "disagree": 0, "too_close_to_tell": 1}, "mean_difference": 0.0267, "mean_absolute_difference_as_percent_of_the_mean_size": 14.8, "mean_absolute_difference_in_changes_between_members_as_percent_of_their_mean_size": 18.7}, "DD-RSH-CAM against r²SCAN+rVV10": {"on_each_member's_sign": {"agree": 3, "disagree": 0}, "on_each_pair's_order": {"agree": 2, "disagree": 0, "too_close_to_tell": 1}, "mean_difference": 0.05, "mean_absolute_difference_as_percent_of_the_mean_size": 27.8, "mean_absolute_difference_in_changes_between_members_as_percent_of_their_mean_size": 50.0}}}, {"quantity": "the acceptor level, at which it turns negative, in eV above the valence-band top", "methods_and_checks": ["Each member is one guest atom in a supercell at one k-point, corrected for the cell's size, and usually by a larger cell in r²SCAN, which in narrow gaps has four. With VASP its structures were searched for in PBEsol and relaxed in r²SCAN, with rVV10 where that is named. The hybrids HSE06 and DD-RSH-CAM, in our DFT code, start mainly from those and from each other's, and r²SCAN's levels are set against HSE06's band edges, so the three aren't independent. Spin–orbit coupling is left out. Where an element has several sites, members may be on different ones. A value that isn't settled is left out, and the members' own records have further doubts. On 104 measured levels r²SCAN was 14% of the gap off on average, which passed our mark. It missed on 3d metals on a site and in Ge. On 105 measured levels HSE06 was 13% of the gap off on average, which passed our mark. It missed on 3d metals on a site, on interstitials and in Ge. On 98 measured levels DD-RSH-CAM was 16% of the gap off on average, which passed our mark. It missed on 3d metals on a site, on interstitials, in Ge, on single acceptors, on interstitial hydrogen and on 3d metals. The tests of the method as it's run here weren't blind: the calculation, and our rules for which values count, were refined after results on those cases had been seen, though nothing was fitted to them. In earlier blind tests against measurement, all three passed our mark on hydrogen and missed it on single donors, and r²SCAN passed it on 3d metals and missed it on single acceptors. A level in the gap is never negative, so the tally of signs says nothing here."], "members": [{"member": "BiSbTe3 (P2/m)", "note": "It is (+1/−1) in HSE06.", "r²SCAN+rVV10": 0.44, "HSE06": 0.37, "DD-RSH-CAM": 0.22}, {"member": "Bi2Se3 (R-3m)", "note": "It is (+1/−1) in each method.", "r²SCAN+rVV10": 0.73, "HSE06": 0.71, "DD-RSH-CAM": 0.56}, {"member": "Bi2Te3 (R-3m)", "note": "It is (+1/−1) in HSE06 and DD-RSH-CAM.", "r²SCAN+rVV10": 0.72, "HSE06": 0.64, "DD-RSH-CAM": 0.45}], "agreement": {"margin": 0.05, "all methods": {"on_each_member's_sign": {"agree": 3, "disagree": 0}, "on_each_pair's_order": {"agree": 2, "disagree": 0, "too_close_to_tell": 1}}, "HSE06 against r²SCAN+rVV10": {"on_each_member's_sign": {"agree": 3, "disagree": 0}, "on_each_pair's_order": {"agree": 2, "disagree": 0, "too_close_to_tell": 1}, "mean_difference": -0.0567, "mean_absolute_difference_as_percent_of_the_mean_size": 9.0, "mean_absolute_difference_in_changes_between_members_as_percent_of_their_mean_size": 20.7}, "DD-RSH-CAM against r²SCAN+rVV10": {"on_each_member's_sign": {"agree": 3, "disagree": 0}, "on_each_pair's_order": {"agree": 2, "disagree": 0, "too_close_to_tell": 1}, "mean_difference": -0.22, "mean_absolute_difference_as_percent_of_the_mean_size": 34.9, "mean_absolute_difference_in_changes_between_members_as_percent_of_their_mean_size": 34.5}}}, {"quantity": "formation energy from the elements at 0 K, with the Fermi level in mid-gap, in eV", "methods_and_checks": ["The guest comes from its element at 0 K, and any atom that it replaces returns to its own, so no compound limits their chemical potentials. The Fermi level is in the middle of HSE06's gap, and each method has its own lowest charge there. The elements have r²SCAN's structures and magnetic orders in each method, but for weak moments and moves worth under 0.05 eV, and any change that r²SCAN found in a larger supercell is added in each. Unless it's noted otherwise, the r²SCAN and rev-vdW-DF2 values are VASP's, shifted by our DFT code's difference from it on single points in r²SCAN. The HSE06 value comes from the same code and supercells as its levels, with no dispersion forces. The rev-vdW-DF2 value comes from single points in VASP on r²SCAN's structures and spins, at each charge within 0.5 eV of the lowest in r²SCAN. HSE06's and rev-vdW-DF2's formation energies haven't been checked against measurements."], "members": [{"member": "BiSbTe3 (P2/m)", "note": "HSE06's value rests on elemental Pt, and a hybrid is poorly suited to a metal with partly filled d bands.", "r²SCAN+rVV10": 0.77, "HSE06": 0.39, "rev-vdW-DF2": 0.71}, {"member": "Bi2Se3 (R-3m)", "note": "HSE06's value rests on elemental Pt, and a hybrid is poorly suited to a metal with partly filled d bands.", "r²SCAN+rVV10": 1.15, "HSE06": 0.67, "rev-vdW-DF2": 1.01}, {"member": "Bi2Te3 (R-3m)", "note": "HSE06's value rests on elemental Pt, and a hybrid is poorly suited to a metal with partly filled d bands.", "r²SCAN+rVV10": 0.79, "HSE06": 0.38, "rev-vdW-DF2": 0.81}], "agreement": {"margin": 0.1, "all methods": {"on_each_member's_sign": {"agree": 3, "disagree": 0}, "on_each_pair's_order": {"agree": 2, "disagree": 0, "too_close_to_tell": 1}}, "HSE06 against r²SCAN+rVV10": {"on_each_member's_sign": {"agree": 3, "disagree": 0}, "on_each_pair's_order": {"agree": 2, "disagree": 0, "too_close_to_tell": 1}, "mean_difference": -0.423, "mean_absolute_difference_as_percent_of_the_mean_size": 46.9, "mean_absolute_difference_in_changes_between_members_as_percent_of_their_mean_size": 26.3}, "rev-vdW-DF2 against r²SCAN+rVV10": {"on_each_member's_sign": {"agree": 3, "disagree": 0}, "on_each_pair's_order": {"agree": 2, "disagree": 0, "too_close_to_tell": 1}, "mean_difference": -0.06, "mean_absolute_difference_as_percent_of_the_mean_size": 8.1, "mean_absolute_difference_in_changes_between_members_as_percent_of_their_mean_size": 42.1}}}]}